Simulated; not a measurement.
{"formula": "Na2CaZn2S4", "space_group": "C2/m", "property": "spin–orbit splittings at the band edges", "method": {"name": "r²SCAN with spin–orbit coupling", "program": "dft", "known_error": "In our tests on 11 semiconductors with no atom heavier than tellurium, r²SCAN's split-off energies were typically 5% under the measured ones (in Carrier and Wei, arXiv:cond-mat/0403409), while its gaps are usually too narrow, and its spin splittings have had only one test against measurement (Sakano et al., arXiv:1205.3005)."}, "notes": ["The bands, and so the gap, were made self-consistent with spin–orbit coupling, with no atom moved.", "The crystal has an inversion, which with time reversal keeps every level twofold, so no band's spins are split.", "Coordinates of k are in the reciprocal axes of the conventional cell.", "The remaining notes are on the crystal's structure and ground state.", "The gap in r²SCAN is typically 20 to 30% too narrow, by our tests."], "values": {"r²SCAN_gap_without_the_coupling_eV": 2.77, "r²SCAN_gap_with_the_coupling_eV": 2.77, "valence_top_at": "zone-boundary point k = (0, 0, 0.5)", "conduction_bottom_at": "Γ", "valence_spin_splitting_meV": 0, "valence_spin_splitting_coefficient_α_eV_Å": 0, "conduction_spin_splitting_meV": 0, "conduction_spin_splitting_coefficient_α_eV_Å": 0}, "structure": {"cell": {"a": 15.236, "b": 3.866, "c": 7.874, "beta": 121.15}, "sites": [["Na", "4i", 0.1188, 0, 0.6855], ["Ca", "2a", 0, 0, 0], ["Zn", "4i", 0.3324, 0, 0.6293], ["S", "4i", 0.2244, 0, 0.272], ["S", "4i", 0.4975, 0, 0.2531]], "relaxed_in": "r²SCAN", "starting_structure": "a calculated one from the Alexandria database"}, "ground_state": {"method": "r²SCAN", "program": "dft", "energy_above_hull_meV_per_atom": 62, "magnetic_order": "none"}, "notes_on_the_results": {"notes": ["Without the coupling, neither edge is a threefold level that lies clear of the other bands, so no split-off energy is given."]}, "run_times": {"this_property": ["r²SCAN+SOC single point with band energies (9 atoms, 48 k-points, with a search for the band edges over many further k-points): 6 s on 16 vCPUs (AMD EPYC)."]}}